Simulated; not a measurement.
{"material": "amorphous Ta₂O₅ on 4H-SiC", "family": "amorphous insulators on GaN and silicon carbide", "design": {"channel": "4H-SiC", "host": "Ta", "guest": "Ta", "share": 0.1, "nitrogen": 0}, "what": "one periodic stack of amorphous Ta₂O₅ and 4H-SiC(0001), with two interfaces", "formula": "Ta26C120H24O77Si120", "method": "Quenched from the melt with the learned potential PET-MAD, and partly relaxed in r²SCAN with the channel's inner planes held. The barriers use this stack's line-up, HSE06 edges for the channel, and dielectric-dependent PBE0 edges for the vibrating glass. The channel is two mirrored halves, whose backs are capped with hydrogen and face each other across a gap.", "check_against_measurements": {"summary": "Barriers for holes were compared with 18 photoemission values from three groups, mostly of simple oxides on GaN. A change of insulator within one group's values was 0.63 eV off, against 1.03 eV for predicting no change, but among the metal oxides alone it was hardly better than predicting no change. Barriers for electrons failed the same check (1.6 eV off, no better than no change), and oxynitrides, the interface's own dipole and the other properties are unchecked.", "properties": {"barrier for holes": {"bar": "missed, with an error in a change of 0.63 eV, where 0.5 was allowed and predicting no change gives 1.03", "least_change_taken_as_resolved": "0.65 eV"}}, "failed": {"barrier for electrons": "an error in a change of 1.63 eV, against a bar of 0.50 and 1.60 for predicting no change"}}, "caveats": ["The hybrid's gaps of these glasses can miss those of real films by about 2 eV either way. Silica's is 9.9 eV against a measured 8.9 (Afanas'ev and Stesmans, 2000), and MgO's barriers on GaN are 2.3 eV for holes and 0.1 for electrons, against a measured 1.2 and 2.8 (Supardan and colleagues, 2019)."], "caution": "Some of these results are doubtful; see the notes after them.", "quench_ps": 13.8, "barriers_ev": {"electrons": 0.58, "holes": 1.962}, "r2scan_gap_at_one_k_point_ev": 2.528, "largest_force_left_ev_angstrom": 0.052, "structure_from_learned_potential": {"lattice_angstrom": [[9.228, 5.328, 0.0], [-9.228, 5.328, 0.0], [0.0, 0.0, 45.152]], "sites_fractional": [["Si", 0.0012, 0.5, 0.6077], ["Si", 0.1676, 0.8388, 0.6091], ["Si", 0.9975, 0.0054, 0.6075], ["Si", 0.1648, 0.3349, 0.6063], ["Si", 0.3332, 0.6688, 0.607], ["Si", 0.3322, 0.1655, 0.6086], ["Si", 0.5022, 0.5057, 0.6068], ["Si", 0.6662, 0.8367, 0.6051], ["Si", 0.5023, 0.005, 0.6062], ["Si", 0.6681, 0.3335, 0.6068], ["Si", 0.8327, 0.6686, 0.6077], ["Si", 0.8313, 0.1684, 0.6059], ["C", 0.1664, 0.6703, 0.5941], ["C", 0.3331, 0.0013, 0.5933], ["C", 0.1673, 0.1684, 0.5936], ["C", 0.3337, 0.5025, 0.593], ["C", 0.4984, 0.835, 0.5931], ["C", 0.4995, 0.3349, 0.5945], ["C", 0.6686, 0.6701, 0.5922], ["C", 0.8321, 0.0026, 0.5921], ["C", 0.6671, 0.169, 0.5916], ["C", 0.835, 0.5027, 0.5941], ["C", 0.9999, 0.8367, 0.5947], ["C", 0.9985, 0.3343, 0.5924], ["Si", 0.1666, 0.6676, 0.5518], ["Si", 0.3329, 0.0001, 0.5515], ["Si", 0.1669, 0.1668, 0.5516], ["Si", 0.3334, 0.5005, 0.5513], ["Si", 0.4993, 0.8334, 0.5511], ["Si", 0.4995, 0.3332, 0.5519], ["Si", 0.6673, 0.6672, 0.5509], ["Si", 0.8334, 0.0005, 0.5508], ["Si", 0.6668, 0.1671, 0.5507], ["Si", 0.8338, 0.5005, 0.5517], ["Si", 0.0001, 0.8339, 0.552], ["Si", 0.9995, 0.3335, 0.551], ["C", 0.1667, 0.5, 0.5373], ["C", 0.3333, 0.8333, 0.5373], ["C", 0.1667, 1.0, 0.5373], ["C", 0.3333, 0.3333, 0.5373], ["C", 0.5, 0.6667, 0.5373], ["C", 0.5, 0.1667, 0.5373], ["C", 0.6667, 0.5, 0.5373], ["C", 0.8333, 0.8333, 0.5373], ["C", 0.6667, 1.0, 0.5373], ["C", 0.8333, 0.3333, 0.5373], ["C", 0.0, 0.6667, 0.5373], ["C", 0.0, 0.1667, 0.5373], ["Si", 0.1667, 0.5, 0.4954], ["Si", 0.3333, 0.8333, 0.4954], ["Si", 0.1667, 1.0, 0.4954], ["Si", 0.3333, 0.3333, 0.4954], ["Si", 0.5, 0.6667, 0.4954], ["Si", 0.5, 0.1667, 0.4954], ["Si", 0.6667, 0.5, 0.4954], ["Si", 0.8333, 0.8333, 0.4954], ["Si", 0.6667, 1.0, 0.4954], ["Si", 0.8333, 0.3333, 0.4954], ["Si", 0.0, 0.6667, 0.4954], ["Si", 0.0, 0.1667, 0.4954], ["C", 0.1667, 0.6667, 0.4814], ["C", 0.3333, 0.0, 0.4814], ["C", 0.1667, 0.1667, 0.4814], ["C", 0.3333, 0.5, 0.4814], ["C", 0.5, 0.8333, 0.4814], ["C", 0.5, 0.3333, 0.4814], ["C", 0.6667, 0.6667, 0.4814], ["C", 0.8333, 0.0, 0.4814], ["C", 0.6667, 0.1667, 0.4814], ["C", 0.8333, 0.5, 0.4814], ["C", 0.0, 0.8333, 0.4814], ["C", 0.0, 0.3333, 0.4814], ["Si", 0.1667, 0.6667, 0.4396], ["Si", 0.3333, 0.0, 0.4396], ["Si", 0.1667, 0.1667, 0.4396], ["Si", 0.3333, 0.5, 0.4396], ["Si", 0.5, 0.8333, 0.4396], ["Si", 0.5, 0.3333, 0.4396], ["Si", 0.6667, 0.6667, 0.4396], ["Si", 0.8333, 0.0, 0.4396], ["Si", 0.6667, 0.1667, 0.4396], ["Si", 0.8333, 0.5, 0.4396], ["Si", 0.0, 0.8333, 0.4396], ["Si", 0.0, 0.3333, 0.4396], ["C", 1.0, 0.5, 0.4258], ["C", 0.1667, 0.8333, 0.4258], ["C", 0.0, 0.0, 0.4258], ["C", 0.1667, 0.3333, 0.4258], ["C", 0.3333, 0.6667, 0.4258], ["C", 0.3333, 0.1667, 0.4258], ["C", 0.5, 0.5, 0.4258], ["C", 0.6667, 0.8333, 0.4258], ["C", 0.5, 1.0, 0.4258], ["C", 0.6667, 0.3333, 0.4258], ["C", 0.8333, 0.6667, 0.4258], ["C", 0.8333, 0.1667, 0.4258], ["Si", 1.0, 0.5, 0.3839], ["Si", 0.1667, 0.8333, 0.3839], ["Si", 0.0, 0.0, 0.3839], ["Si", 0.1667, 0.3333, 0.3839], ["Si", 0.3333, 0.6667, 0.3839], ["Si", 0.3333, 0.1667, 0.3839], ["Si", 0.5, 0.5, 0.3839], ["Si", 0.6667, 0.8333, 0.3839], ["Si", 0.5, 1.0, 0.3839], ["Si", 0.6667, 0.3333, 0.3839], ["Si", 0.8333, 0.6667, 0.3839], ["Si", 0.8333, 0.1667, 0.3839], ["C", 0.1667, 0.6667, 0.3699], ["C", 0.3333, 0.0, 0.3699], ["C", 0.1667, 0.1667, 0.3699], ["C", 0.3333, 0.5, 0.3699], ["C", 0.5, 0.8333, 0.3699], ["C", 0.5, 0.3333, 0.3699], ["C", 0.6667, 0.6667, 0.3699], ["C", 0.8333, 0.0, 0.3699], ["C", 0.6667, 0.1667, 0.3699], ["C", 0.8333, 0.5, 0.3699], ["C", 0.0, 0.8333, 0.3699], ["C", 0.0, 0.3333, 0.3699], ["H", 0.1667, 0.6667, 0.3462], ["H", 0.3333, 0.0, 0.3462], ["H", 0.1667, 0.1667, 0.3462], ["H", 0.3333, 0.5, 0.3462], ["H", 0.5, 0.8333, 0.3462], ["H", 0.5, 0.3333, 0.3462], ["H", 0.6667, 0.6667, 0.3462], ["H", 0.8333, 0.0, 0.3462], ["H", 0.6667, 0.1667, 0.3462], ["H", 0.8333, 0.5, 0.3462], ["H", 0.0, 0.8333, 0.3462], ["H", 0.0, 0.3333, 0.3462], ["Si", 0.0019, 0.5052, 0.9995], ["Si", 0.1703, 0.8358, 0.9999], ["Si", 0.0024, 0.0056, 0.9999], ["Si", 0.1672, 0.3341, 0.0011], ["Si", 0.3302, 0.6661, 0.9993], ["Si", 0.3326, 0.1676, 0.0014], ["Si", 0.5007, 0.5026, 0.0014], ["Si", 0.6668, 0.8297, 0.9992], ["Si", 0.4989, 0.0036, 0.9995], ["Si", 0.6727, 0.3433, 0.999], ["Si", 0.8375, 0.6705, 0.0023], ["Si", 0.833, 0.1692, 0.9999], ["C", 0.1672, 0.6687, 0.014], ["C", 0.3338, 0.0014, 0.0147], ["C", 0.1676, 0.1691, 0.0149], ["C", 0.3328, 0.502, 0.014], ["C", 0.5001, 0.8344, 0.0122], ["C", 0.5017, 0.3351, 0.0134], ["C", 0.6683, 0.6677, 0.015], ["C", 0.8319, 0.0007, 0.0131], ["C", 0.6673, 0.1709, 0.0125], ["C", 0.8372, 0.5033, 0.0149], ["C", 0.0047, 0.8395, 0.0136], ["C", 0.9998, 0.3362, 0.0135], ["Si", 0.1666, 0.667, 0.0557], ["Si", 0.3332, 0.9998, 0.056], ["Si", 0.1667, 0.1669, 0.0562], ["Si", 0.333, 0.5005, 0.0559], ["Si", 0.4999, 0.8334, 0.055], ["Si", 0.5007, 0.3336, 0.0556], ["Si", 0.6669, 0.667, 0.0562], ["Si", 0.8328, 0.9999, 0.0554], ["Si", 0.6668, 0.1676, 0.0552], ["Si", 0.8341, 0.5001, 0.0561], ["Si", 0.0014, 0.8349, 0.0557], ["Si", 0.9997, 0.334, 0.0556], ["C", 0.1667, 0.5, 0.0696], ["C", 0.3333, 0.8333, 0.0696], ["C", 0.1667, 1.0, 0.0696], ["C", 0.3333, 0.3333, 0.0696], ["C", 0.5, 0.6667, 0.0696], ["C", 0.5, 0.1667, 0.0696], ["C", 0.6667, 0.5, 0.0696], ["C", 0.8333, 0.8333, 0.0696], ["C", 0.6667, 1.0, 0.0696], ["C", 0.8333, 0.3333, 0.0696], ["C", 0.0, 0.6667, 0.0696], ["C", 0.0, 0.1667, 0.0696], ["Si", 0.1667, 0.5, 0.1115], ["Si", 0.3333, 0.8333, 0.1115], ["Si", 0.1667, 1.0, 0.1115], ["Si", 0.3333, 0.3333, 0.1115], ["Si", 0.5, 0.6667, 0.1115], ["Si", 0.5, 0.1667, 0.1115], ["Si", 0.6667, 0.5, 0.1115], ["Si", 0.8333, 0.8333, 0.1115], ["Si", 0.6667, 1.0, 0.1115], ["Si", 0.8333, 0.3333, 0.1115], ["Si", 0.0, 0.6667, 0.1115], ["Si", 0.0, 0.1667, 0.1115], ["C", 0.1667, 0.6667, 0.1255], ["C", 0.3333, 0.0, 0.1255], ["C", 0.1667, 0.1667, 0.1255], ["C", 0.3333, 0.5, 0.1255], ["C", 0.5, 0.8333, 0.1255], ["C", 0.5, 0.3333, 0.1255], ["C", 0.6667, 0.6667, 0.1255], ["C", 0.8333, 0.0, 0.1255], ["C", 0.6667, 0.1667, 0.1255], ["C", 0.8333, 0.5, 0.1255], ["C", 0.0, 0.8333, 0.1255], ["C", 0.0, 0.3333, 0.1255], ["Si", 0.1667, 0.6667, 0.1673], ["Si", 0.3333, 0.0, 0.1673], ["Si", 0.1667, 0.1667, 0.1673], ["Si", 0.3333, 0.5, 0.1673], ["Si", 0.5, 0.8333, 0.1673], ["Si", 0.5, 0.3333, 0.1673], ["Si", 0.6667, 0.6667, 0.1673], ["Si", 0.8333, 0.0, 0.1673], ["Si", 0.6667, 0.1667, 0.1673], ["Si", 0.8333, 0.5, 0.1673], ["Si", 0.0, 0.8333, 0.1673], ["Si", 0.0, 0.3333, 0.1673], ["C", 1.0, 0.5, 0.1811], ["C", 0.1667, 0.8333, 0.1811], ["C", 0.0, 0.0, 0.1811], ["C", 0.1667, 0.3333, 0.1811], ["C", 0.3333, 0.6667, 0.1811], ["C", 0.3333, 0.1667, 0.1811], ["C", 0.5, 0.5, 0.1811], ["C", 0.6667, 0.8333, 0.1811], ["C", 0.5, 1.0, 0.1811], ["C", 0.6667, 0.3333, 0.1811], ["C", 0.8333, 0.6667, 0.1811], ["C", 0.8333, 0.1667, 0.1811], ["Si", 1.0, 0.5, 0.2231], ["Si", 0.1667, 0.8333, 0.2231], ["Si", 0.0, 0.0, 0.2231], ["Si", 0.1667, 0.3333, 0.2231], ["Si", 0.3333, 0.6667, 0.2231], ["Si", 0.3333, 0.1667, 0.2231], ["Si", 0.5, 0.5, 0.2231], ["Si", 0.6667, 0.8333, 0.2231], ["Si", 0.5, 1.0, 0.2231], ["Si", 0.6667, 0.3333, 0.2231], ["Si", 0.8333, 0.6667, 0.2231], ["Si", 0.8333, 0.1667, 0.2231], ["C", 0.1667, 0.6667, 0.237], ["C", 0.3333, 0.0, 0.237], ["C", 0.1667, 0.1667, 0.237], ["C", 0.3333, 0.5, 0.237], ["C", 0.5, 0.8333, 0.237], ["C", 0.5, 0.3333, 0.237], ["C", 0.6667, 0.6667, 0.237], ["C", 0.8333, 0.0, 0.237], ["C", 0.6667, 0.1667, 0.237], ["C", 0.8333, 0.5, 0.237], ["C", 0.0, 0.8333, 0.237], ["C", 0.0, 0.3333, 0.237], ["H", 0.1667, 0.6667, 0.2607], ["H", 0.3333, 0.0, 0.2607], ["H", 0.1667, 0.1667, 0.2607], ["H", 0.3333, 0.5, 0.2607], ["H", 0.5, 0.8333, 0.2607], ["H", 0.5, 0.3333, 0.2607], ["H", 0.6667, 0.6667, 0.2607], ["H", 0.8333, 0.0, 0.2607], ["H", 0.6667, 0.1667, 0.2607], ["H", 0.8333, 0.5, 0.2607], ["H", 0.0, 0.8333, 0.2607], ["H", 0.0, 0.3333, 0.2607], ["O", 0.2766, 0.8317, 0.7704], ["O", 0.445, 0.0706, 0.6914], ["O", 0.0093, 0.6545, 0.9172], ["Ta", 0.8909, 0.4542, 0.7777], ["Ta", 0.6764, 0.6923, 0.6657], ["Ta", 0.8686, 0.0517, 0.6736], ["O", 0.8746, 0.8087, 0.7929], ["O", 0.3482, 0.5053, 0.8502], ["O", 0.1755, 0.9913, 0.9112], ["O", 0.3764, 0.6815, 0.7339], ["O", 0.9828, 0.8909, 0.854], ["O", 0.2106, 0.8502, 0.7085], ["O", 0.3179, 0.6882, 0.8139], ["O", 0.9716, 0.3562, 0.7963], ["O", 0.8101, 0.8656, 0.6886], ["O", 0.5381, 0.7854, 0.8557], ["Ta", 0.6276, 0.1682, 0.6716], ["Ta", 0.2581, 0.4264, 0.8864], ["O", 0.0073, 0.5238, 0.9625], ["O", 0.3086, 0.6541, 0.9629], ["O", 0.8184, 0.5808, 0.8589], ["Ta", 0.0739, 0.0309, 0.884], ["O", 0.8492, 0.6707, 0.9666], ["Ta", 0.6317, 0.4309, 0.8371], ["O", 0.54, 0.3583, 0.8736], ["Ta", 0.4748, 0.8703, 0.8816], ["O", 0.3237, 0.1451, 0.6445], ["O", 0.7187, 0.0834, 0.6921], ["Ta", 0.5176, 0.6161, 0.7413], ["O", 0.71, 0.6086, 0.918], ["Ta", 0.1794, 0.5074, 0.6667], ["O", 0.6131, 0.8488, 0.8029], ["O", 0.2065, 0.2712, 0.8072], ["O", 0.406, 0.4793, 0.9121], ["Ta", 0.3122, 0.1849, 0.7894], ["O", 0.6951, 0.2891, 0.8445], ["O", 0.6595, 0.5347, 0.7483], ["O", 0.4825, 0.3347, 0.8097], ["O", 0.0726, 0.3153, 0.91], ["Ta", 0.8883, 0.7209, 0.8297], ["O", 0.5175, 0.0196, 0.6419], ["O", 0.0652, 0.7199, 0.8202], ["Ta", 0.1818, 0.6667, 0.9327], ["O", 0.4838, 0.014, 0.9636], ["O", 0.8181, 0.6663, 0.6445], ["Ta", 0.2611, 0.8298, 0.8125], ["Ta", 0.2586, 0.0023, 0.6774], ["O", 0.6266, 0.0606, 0.8847], ["O", 0.5696, 0.6123, 0.6996], ["Ta", 0.3413, 0.0246, 0.9384], ["O", 0.1297, 0.5757, 0.7007], ["O", 0.6656, 0.8381, 0.6419], ["O", 0.1635, 0.144, 0.7595], ["O", 0.5215, 0.5357, 0.6425], ["Ta", 0.194, 0.2722, 0.7201], ["O", 0.6749, 0.3185, 0.6425], ["O", 0.1717, 0.8554, 0.6455], ["O", 0.1583, 0.3461, 0.6419], ["O", 0.917, 0.0697, 0.8106], ["O", 0.007, 0.029, 0.964], ["O", 0.5256, 0.7712, 0.9124], ["O", 0.323, 0.1521, 0.9652], ["O", 0.983, 0.021, 0.6431], ["Ta", 0.2152, 0.7142, 0.7333], ["Ta", 0.478, 0.6564, 0.8199], ["O", 0.3249, 0.8512, 0.9152], ["O", 0.6519, 0.6274, 0.8293], ["O", 0.2232, 0.5842, 0.8999], ["Ta", 0.5767, 0.345, 0.7361], ["O", 0.1944, 0.2223, 0.8735], ["O", 0.7353, 0.3256, 0.7559], ["O", 0.3536, 0.8903, 0.8522], ["Ta", 0.0387, 0.2227, 0.7836], ["Ta", 0.5696, 0.6482, 0.9338], ["O", 0.031, 0.599, 0.7543], ["O", 0.4028, 0.3761, 0.7325], ["O", 0.2632, 0.4278, 0.6931], ["O", 0.0179, 0.4953, 0.6438], ["O", 0.8454, 0.1757, 0.9627], ["O", 0.3254, 0.6595, 0.6441], ["O", 0.1534, 0.3184, 0.965], ["O", 0.6612, 0.8016, 0.9634], ["O", 0.7843, 0.3743, 0.9085], ["Ta", 0.6356, 0.2477, 0.8848], ["O", 0.6738, 0.7958, 0.7486], ["O", 0.1982, 0.1054, 0.7001], ["O", 0.4546, 0.5674, 0.7822], ["O", 0.0088, 0.1866, 0.6972], ["O", 0.4703, 0.1538, 0.9114], ["Ta", 0.8264, 0.5366, 0.9361], ["O", 0.4988, 0.5121, 0.9657], ["O", 0.6981, 0.3779, 0.9635], ["Ta", 0.7878, 0.9189, 0.7823], ["O", 0.2687, 0.022, 0.8113], ["O", 0.1211, 0.352, 0.7481], ["O", 0.9357, 0.0323, 0.908], ["O", 0.4418, 0.1846, 0.7598], ["O", 0.8826, 0.0831, 0.7571], ["O", 0.1881, 0.837, 0.9632], ["Ta", 0.9977, 0.1795, 0.941], ["O", 0.8201, 0.16, 0.6423], ["O", 0.8031, 0.5196, 0.8045], ["O", 0.6434, 0.3235, 0.6994]]}, "structure_after_r2scan": {"lattice_angstrom": [[9.228, 5.328, 0.0], [-9.228, 5.328, 0.0], [0.0, 0.0, 45.152]], "sites_fractional": [["Si", 0.0011, 0.4981, 0.6074], ["Si", 0.1681, 0.8374, 0.6087], ["Si", 0.9965, 0.0029, 0.6069], ["Si", 0.1634, 0.3316, 0.6055], ["Si", 0.3319, 0.6657, 0.607], ["Si", 0.3317, 0.1652, 0.6079], ["Si", 0.5006, 0.5037, 0.6062], ["Si", 0.666, 0.8351, 0.6057], ["Si", 0.4976, 0.0041, 0.6083], ["Si", 0.6673, 0.333, 0.6063], ["Si", 0.8327, 0.666, 0.607], ["Si", 0.8299, 0.1667, 0.606], ["C", 0.1661, 0.6687, 0.5941], ["C", 0.3326, 0.0004, 0.5931], ["C", 0.1662, 0.1662, 0.5932], ["C", 0.3323, 0.5003, 0.5927], ["C", 0.4978, 0.8351, 0.5945], ["C", 0.4991, 0.3343, 0.594], ["C", 0.6681, 0.6691, 0.5922], ["C", 0.8307, 0.001, 0.5922], ["C", 0.664, 0.1656, 0.5925], ["C", 0.835, 0.5009, 0.5937], ["C", 0.9997, 0.8347, 0.5945], ["C", 0.9969, 0.3318, 0.5923], ["Si", 0.1665, 0.6673, 0.5518], ["Si", 0.3332, 0.9999, 0.5515], ["Si", 0.1667, 0.1663, 0.5514], ["Si", 0.3331, 0.5, 0.5511], ["Si", 0.4992, 0.8339, 0.5516], ["Si", 0.4994, 0.3331, 0.5516], ["Si", 0.6673, 0.6673, 0.5509], ["Si", 0.8329, 0.0002, 0.5509], ["Si", 0.6658, 0.1659, 0.5511], ["Si", 0.834, 0.5002, 0.5515], ["Si", 0.0002, 0.8336, 0.5519], ["Si", 0.999, 0.3329, 0.551], ["C", 0.1667, 0.5, 0.5373], ["C", 0.3333, 0.8333, 0.5373], ["C", 0.1667, 1.0, 0.5373], ["C", 0.3333, 0.3333, 0.5373], ["C", 0.5, 0.6667, 0.5373], ["C", 0.5, 0.1667, 0.5373], ["C", 0.6667, 0.5, 0.5373], ["C", 0.8333, 0.8333, 0.5373], ["C", 0.6667, 1.0, 0.5373], ["C", 0.8333, 0.3333, 0.5373], ["C", 0.0, 0.6667, 0.5373], ["C", 0.0, 0.1667, 0.5373], ["Si", 0.1667, 0.5, 0.4954], ["Si", 0.3333, 0.8333, 0.4954], ["Si", 0.1667, 1.0, 0.4954], ["Si", 0.3333, 0.3333, 0.4954], ["Si", 0.5, 0.6667, 0.4954], ["Si", 0.5, 0.1667, 0.4954], ["Si", 0.6667, 0.5, 0.4954], ["Si", 0.8333, 0.8333, 0.4954], ["Si", 0.6667, 1.0, 0.4954], ["Si", 0.8333, 0.3333, 0.4954], ["Si", 0.0, 0.6667, 0.4954], ["Si", 0.0, 0.1667, 0.4954], ["C", 0.1667, 0.6667, 0.4814], ["C", 0.3333, 0.0, 0.4814], ["C", 0.1667, 0.1667, 0.4814], ["C", 0.3333, 0.5, 0.4814], ["C", 0.5, 0.8333, 0.4814], ["C", 0.5, 0.3333, 0.4814], ["C", 0.6667, 0.6667, 0.4814], ["C", 0.8333, 0.0, 0.4814], ["C", 0.6667, 0.1667, 0.4814], ["C", 0.8333, 0.5, 0.4814], ["C", 0.0, 0.8333, 0.4814], ["C", 0.0, 0.3333, 0.4814], ["Si", 0.1667, 0.6667, 0.4396], ["Si", 0.3333, 0.0, 0.4396], ["Si", 0.1667, 0.1667, 0.4396], ["Si", 0.3333, 0.5, 0.4396], ["Si", 0.5, 0.8333, 0.4396], ["Si", 0.5, 0.3333, 0.4396], ["Si", 0.6667, 0.6667, 0.4396], ["Si", 0.8333, 0.0, 0.4396], ["Si", 0.6667, 0.1667, 0.4396], ["Si", 0.8333, 0.5, 0.4396], ["Si", 0.0, 0.8333, 0.4396], ["Si", 0.0, 0.3333, 0.4396], ["C", 1.0, 0.5, 0.4258], ["C", 0.1667, 0.8333, 0.4258], ["C", 0.0, 0.0, 0.4258], ["C", 0.1667, 0.3333, 0.4258], ["C", 0.3333, 0.6667, 0.4258], ["C", 0.3333, 0.1667, 0.4258], ["C", 0.5, 0.5, 0.4258], ["C", 0.6667, 0.8333, 0.4258], ["C", 0.5, 1.0, 0.4258], ["C", 0.6667, 0.3333, 0.4258], ["C", 0.8333, 0.6667, 0.4258], ["C", 0.8333, 0.1667, 0.4258], ["Si", 1.0, 0.5, 0.3839], ["Si", 0.1667, 0.8333, 0.3839], ["Si", 0.0, 0.0, 0.3839], ["Si", 0.1667, 0.3333, 0.3839], ["Si", 0.3333, 0.6667, 0.3839], ["Si", 0.3333, 0.1667, 0.3839], ["Si", 0.5, 0.5, 0.3839], ["Si", 0.6667, 0.8333, 0.3839], ["Si", 0.5, 1.0, 0.3839], ["Si", 0.6667, 0.3333, 0.3839], ["Si", 0.8333, 0.6667, 0.3839], ["Si", 0.8333, 0.1667, 0.3839], ["C", 0.1667, 0.6667, 0.3699], ["C", 0.3333, 0.0, 0.3699], ["C", 0.1667, 0.1667, 0.3699], ["C", 0.3333, 0.5, 0.3699], ["C", 0.5, 0.8333, 0.3699], ["C", 0.5, 0.3333, 0.3699], ["C", 0.6667, 0.6667, 0.3699], ["C", 0.8333, 0.0, 0.3699], ["C", 0.6667, 0.1667, 0.3699], ["C", 0.8333, 0.5, 0.3699], ["C", 0.0, 0.8333, 0.3699], ["C", 0.0, 0.3333, 0.3699], ["H", 0.1667, 0.6667, 0.3462], ["H", 0.3333, 0.0, 0.3462], ["H", 0.1667, 0.1667, 0.3462], ["H", 0.3333, 0.5, 0.3462], ["H", 0.5, 0.8333, 0.3462], ["H", 0.5, 0.3333, 0.3462], ["H", 0.6667, 0.6667, 0.3462], ["H", 0.8333, 0.0, 0.3462], ["H", 0.6667, 0.1667, 0.3462], ["H", 0.8333, 0.5, 0.3462], ["H", 0.0, 0.8333, 0.3462], ["H", 0.0, 0.3333, 0.3462], ["Si", 0.0014, 0.5015, 0.9996], ["Si", 0.1701, 0.832, 0.9996], ["Si", 0.0019, 0.0016, 0.9999], ["Si", 0.1664, 0.3302, 0.0009], ["Si", 0.3297, 0.6624, 0.9994], ["Si", 0.3326, 0.1639, 0.001], ["Si", 0.4998, 0.4983, 0.0015], ["Si", 0.6663, 0.8253, 0.9988], ["Si", 0.4991, 1.0, 0.9995], ["Si", 0.6724, 0.3391, 0.9992], ["Si", 0.8368, 0.6665, 0.0017], ["Si", 0.8327, 0.1654, 0.9997], ["C", 0.1669, 0.6657, 0.014], ["C", 0.3336, 0.9982, 0.0145], ["C", 0.1678, 0.1659, 0.0146], ["C", 0.3322, 0.4984, 0.0139], ["C", 0.5001, 0.8312, 0.012], ["C", 0.5012, 0.3315, 0.0134], ["C", 0.668, 0.664, 0.0148], ["C", 0.8313, 0.997, 0.0129], ["C", 0.6674, 0.1675, 0.0125], ["C", 0.8368, 0.5003, 0.0149], ["C", 0.0039, 0.8357, 0.0132], ["C", 0.9995, 0.3329, 0.0134], ["Si", 0.1665, 0.6665, 0.0557], ["Si", 0.333, 0.9993, 0.0559], ["Si", 0.1668, 0.1663, 0.056], ["Si", 0.3327, 0.4997, 0.0558], ["Si", 0.4999, 0.8328, 0.0549], ["Si", 0.5004, 0.3328, 0.0556], ["Si", 0.6669, 0.6663, 0.0561], ["Si", 0.8325, 0.9991, 0.0553], ["Si", 0.6668, 0.167, 0.0552], ["Si", 0.834, 0.4997, 0.0561], ["Si", 0.0013, 0.8342, 0.0555], ["Si", 0.9996, 0.3335, 0.0555], ["C", 0.1667, 0.5, 0.0696], ["C", 0.3333, 0.8333, 0.0696], ["C", 0.1667, 1.0, 0.0696], ["C", 0.3333, 0.3333, 0.0696], ["C", 0.5, 0.6667, 0.0696], ["C", 0.5, 0.1667, 0.0696], ["C", 0.6667, 0.5, 0.0696], ["C", 0.8333, 0.8333, 0.0696], ["C", 0.6667, 1.0, 0.0696], ["C", 0.8333, 0.3333, 0.0696], ["C", 0.0, 0.6667, 0.0696], ["C", 0.0, 0.1667, 0.0696], ["Si", 0.1667, 0.5, 0.1115], ["Si", 0.3333, 0.8333, 0.1115], ["Si", 0.1667, 1.0, 0.1115], ["Si", 0.3333, 0.3333, 0.1115], ["Si", 0.5, 0.6667, 0.1115], ["Si", 0.5, 0.1667, 0.1115], ["Si", 0.6667, 0.5, 0.1115], ["Si", 0.8333, 0.8333, 0.1115], ["Si", 0.6667, 1.0, 0.1115], ["Si", 0.8333, 0.3333, 0.1115], ["Si", 0.0, 0.6667, 0.1115], ["Si", 0.0, 0.1667, 0.1115], ["C", 0.1667, 0.6667, 0.1255], ["C", 0.3333, 0.0, 0.1255], ["C", 0.1667, 0.1667, 0.1255], ["C", 0.3333, 0.5, 0.1255], ["C", 0.5, 0.8333, 0.1255], ["C", 0.5, 0.3333, 0.1255], ["C", 0.6667, 0.6667, 0.1255], ["C", 0.8333, 0.0, 0.1255], ["C", 0.6667, 0.1667, 0.1255], ["C", 0.8333, 0.5, 0.1255], ["C", 0.0, 0.8333, 0.1255], ["C", 0.0, 0.3333, 0.1255], ["Si", 0.1667, 0.6667, 0.1673], ["Si", 0.3333, 0.0, 0.1673], ["Si", 0.1667, 0.1667, 0.1673], ["Si", 0.3333, 0.5, 0.1673], ["Si", 0.5, 0.8333, 0.1673], ["Si", 0.5, 0.3333, 0.1673], ["Si", 0.6667, 0.6667, 0.1673], ["Si", 0.8333, 0.0, 0.1673], ["Si", 0.6667, 0.1667, 0.1673], ["Si", 0.8333, 0.5, 0.1673], ["Si", 0.0, 0.8333, 0.1673], ["Si", 0.0, 0.3333, 0.1673], ["C", 1.0, 0.5, 0.1811], ["C", 0.1667, 0.8333, 0.1811], ["C", 0.0, 0.0, 0.1811], ["C", 0.1667, 0.3333, 0.1811], ["C", 0.3333, 0.6667, 0.1811], ["C", 0.3333, 0.1667, 0.1811], ["C", 0.5, 0.5, 0.1811], ["C", 0.6667, 0.8333, 0.1811], ["C", 0.5, 1.0, 0.1811], ["C", 0.6667, 0.3333, 0.1811], ["C", 0.8333, 0.6667, 0.1811], ["C", 0.8333, 0.1667, 0.1811], ["Si", 1.0, 0.5, 0.2231], ["Si", 0.1667, 0.8333, 0.2231], ["Si", 0.0, 0.0, 0.2231], ["Si", 0.1667, 0.3333, 0.2231], ["Si", 0.3333, 0.6667, 0.2231], ["Si", 0.3333, 0.1667, 0.2231], ["Si", 0.5, 0.5, 0.2231], ["Si", 0.6667, 0.8333, 0.2231], ["Si", 0.5, 1.0, 0.2231], ["Si", 0.6667, 0.3333, 0.2231], ["Si", 0.8333, 0.6667, 0.2231], ["Si", 0.8333, 0.1667, 0.2231], ["C", 0.1667, 0.6667, 0.237], ["C", 0.3333, 0.0, 0.237], ["C", 0.1667, 0.1667, 0.237], ["C", 0.3333, 0.5, 0.237], ["C", 0.5, 0.8333, 0.237], ["C", 0.5, 0.3333, 0.237], ["C", 0.6667, 0.6667, 0.237], ["C", 0.8333, 0.0, 0.237], ["C", 0.6667, 0.1667, 0.237], ["C", 0.8333, 0.5, 0.237], ["C", 0.0, 0.8333, 0.237], ["C", 0.0, 0.3333, 0.237], ["H", 0.1667, 0.6667, 0.2607], ["H", 0.3333, 0.0, 0.2607], ["H", 0.1667, 0.1667, 0.2607], ["H", 0.3333, 0.5, 0.2607], ["H", 0.5, 0.8333, 0.2607], ["H", 0.5, 0.3333, 0.2607], ["H", 0.6667, 0.6667, 0.2607], ["H", 0.8333, 0.0, 0.2607], ["H", 0.6667, 0.1667, 0.2607], ["H", 0.8333, 0.5, 0.2607], ["H", 0.0, 0.8333, 0.2607], ["H", 0.0, 0.3333, 0.2607], ["O", 0.2868, 0.8135, 0.7692], ["O", 0.4805, 0.1409, 0.6941], ["O", 0.0118, 0.6443, 0.9166], ["Ta", 0.9011, 0.4351, 0.7751], ["Ta", 0.6774, 0.6798, 0.6651], ["Ta", 0.8604, 0.03, 0.6734], ["O", 0.8833, 0.7834, 0.7927], ["O", 0.351, 0.4888, 0.8501], ["O", 0.1767, 0.9825, 0.9117], ["O", 0.3835, 0.6532, 0.7333], ["O", 0.9852, 0.8687, 0.8545], ["O", 0.28, 0.855, 0.7049], ["O", 0.328, 0.6694, 0.8124], ["O", 0.9794, 0.3313, 0.7925], ["O", 0.8096, 0.8485, 0.6891], ["O", 0.5424, 0.7692, 0.8549], ["Ta", 0.6571, 0.1837, 0.6715], ["Ta", 0.2602, 0.412, 0.8864], ["O", 0.0059, 0.5171, 0.9624], ["O", 0.3082, 0.6472, 0.963], ["O", 0.8256, 0.557, 0.8583], ["Ta", 0.0719, 0.0155, 0.8841], ["O", 0.849, 0.6634, 0.966], ["Ta", 0.6408, 0.4065, 0.8346], ["O", 0.5449, 0.3379, 0.8712], ["Ta", 0.4769, 0.8527, 0.881], ["O", 0.3274, 0.1489, 0.6438], ["O", 0.7097, 0.0585, 0.6912], ["Ta", 0.525, 0.5817, 0.7409], ["O", 0.7117, 0.595, 0.9174], ["Ta", 0.1785, 0.4961, 0.6657], ["O", 0.6208, 0.8226, 0.8017], ["O", 0.2157, 0.2459, 0.8045], ["O", 0.409, 0.4652, 0.9119], ["Ta", 0.3233, 0.1602, 0.7862], ["O", 0.7051, 0.2683, 0.8444], ["O", 0.6527, 0.4911, 0.7468], ["O", 0.4919, 0.3093, 0.8075], ["O", 0.0734, 0.3041, 0.9095], ["Ta", 0.8983, 0.699, 0.8302], ["O", 0.4967, 0.0212, 0.6453], ["O", 0.0742, 0.699, 0.8199], ["Ta", 0.1852, 0.6589, 0.9322], ["O", 0.4858, 0.0076, 0.9635], ["O", 0.8191, 0.6587, 0.6438], ["Ta", 0.2687, 0.8092, 0.8112], ["Ta", 0.2936, 0.0051, 0.6748], ["O", 0.628, 0.0432, 0.8842], ["O", 0.5788, 0.5878, 0.699], ["Ta", 0.3432, 0.0174, 0.9384], ["O", 0.1338, 0.5636, 0.7004], ["O", 0.6706, 0.8354, 0.6428], ["O", 0.174, 0.1182, 0.7568], ["O", 0.5181, 0.532, 0.6419], ["Ta", 0.1991, 0.248, 0.7167], ["O", 0.675, 0.3217, 0.642], ["O", 0.1808, 0.855, 0.6451], ["O", 0.155, 0.3362, 0.6412], ["O", 0.9205, 0.0482, 0.8091], ["O", 0.0062, 0.022, 0.9638], ["O", 0.5251, 0.7546, 0.912], ["O", 0.3243, 0.1465, 0.9646], ["O", 0.9783, 0.0133, 0.6424], ["Ta", 0.238, 0.7035, 0.7315], ["Ta", 0.4853, 0.6346, 0.8194], ["O", 0.3276, 0.8418, 0.9149], ["O", 0.6576, 0.6023, 0.8287], ["O", 0.2276, 0.5731, 0.8999], ["Ta", 0.5843, 0.3074, 0.7308], ["O", 0.1942, 0.2071, 0.8736], ["O", 0.7423, 0.3011, 0.7548], ["O", 0.3557, 0.8687, 0.8515], ["Ta", 0.0482, 0.1976, 0.7813], ["Ta", 0.5736, 0.6363, 0.9339], ["O", 0.0448, 0.5835, 0.7529], ["O", 0.408, 0.3407, 0.7274], ["O", 0.2621, 0.409, 0.6917], ["O", 0.0192, 0.4909, 0.6435], ["O", 0.8434, 0.1685, 0.9624], ["O", 0.324, 0.6511, 0.6441], ["O", 0.1506, 0.3124, 0.9647], ["O", 0.6621, 0.7936, 0.9629], ["O", 0.7867, 0.3616, 0.9089], ["Ta", 0.641, 0.2329, 0.8846], ["O", 0.6793, 0.7604, 0.7485], ["O", 0.1977, 0.072, 0.6974], ["O", 0.4586, 0.5393, 0.782], ["O", 0.0093, 0.1632, 0.6959], ["O", 0.4734, 0.1413, 0.9109], ["Ta", 0.8301, 0.5257, 0.9363], ["O", 0.4971, 0.5022, 0.9655], ["O", 0.6984, 0.3695, 0.9635], ["Ta", 0.798, 0.8925, 0.7816], ["O", 0.2777, 1.0, 0.8091], ["O", 0.1313, 0.3259, 0.746], ["O", 0.9359, 0.023, 0.9076], ["O", 0.4565, 0.1589, 0.7577], ["O", 0.8964, 0.0497, 0.7548], ["O", 0.1894, 0.831, 0.9628], ["Ta", 0.9956, 0.1706, 0.941], ["O", 0.8143, 0.1572, 0.6429], ["O", 0.8146, 0.4976, 0.8036], ["O", 0.724, 0.3372, 0.6996]]}, "definitions": "The barrier for holes is the channel's valence edge less the insulator's, and that for electrons is the insulator's conduction edge less the channel's. By our own rule, the glass's valence edge passes over one filled level for every 20 anions, which in oxides usually puts it 0.2 to 0.7 eV under the highest, and with nitrogen can put it further. Its conduction edge passes over up to as many empty levels that are spread over fewer than ten atoms.", "notes_on_the_results": {"known_limit": "Against 12 measured cases on GaN and SiC, ten of this method's conduction edges were within about 0.8 eV, as often high as low. MgO's was about 3 eV too low, and that of an oxide of Al and Ti 1.5 eV too high. So a change in the barrier for electrons between insulators was no better than predicting none. "}, "run_times": ["r²SCAN and HSE06 on the channel's crystal (8 atoms): 8 s on 16 vCPUs (Intel Xeon).", "melt, quench and vibrations of the glass with PET-MAD, 6 runs (98 atoms): 900 to 1,981 s each on 4 vCPUs (AMD EPYC, Intel Xeon).", "r²SCAN relaxation of the glass in the DFT code, 6 runs (98 atoms): 135 to 507 s each on 16 vCPUs (AMD EPYC, Intel Xeon).", "levels of the glass in the DFT code, once with HSE06 and twice with dielectric-dependent PBE0, 6 runs (98 atoms): 205 to 414 s each on 16 vCPUs (AMD EPYC).", "melt and quench of the insulator on the channel with PET-MAD, 10 runs (271 atoms): 639 to 1,954 s each on 16 vCPUs (AMD EPYC, Intel Xeon).", "r²SCAN relaxation of the stack in the DFT code, 10 runs (367 atoms): 179 to 504 s each on 16 vCPUs (AMD EPYC, Intel Xeon)."]}